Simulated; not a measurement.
{"material": "amorphous SiO₂/largely crystalline HfO₂ with an oxide layer of 75% Tm and 25% In", "family": "dipole layers between amorphous silica and largely crystalline hafnia", "design": {"dopant": "Tm", "codopant": "In", "share": 25}, "added_cations_1e14_per_cm2": {"In": 1.81, "Tm": 5.44}, "method": "Learned potentials made this structure. NEP89 quenched the two films, and PET-MAD relaxed them, and then, with every mass set to 25 u, melted the middle of the stack at 5000 K, held it at 3200 K for 4.5 ps, cooled it to 1400 K in 9 ps and then to 100 K, and relaxed it. r²SCAN in our DFT code at 500 eV (PAW, Γ point, dipole correction) then relaxed it for up to 12 steps, towards 0.12 eV/Å. Atoms tagged 0 stayed where the potentials put them, and those tagged 2 moved as one body. The undoped stacks' and crystalline oxides' values were calculated beforehand in our DFT code, with the same PAW files. A threshold shift is the vacuum step of a blank, which is the same stack with a layer of HfO₂, less this stack's. The learned potential is poor for open 4f shells, so it melted Lu in place of Tm, and only the DFT relaxation tells the two apart. There Tm is trivalent, with its 4f electrons held in the core, so their levels are left out of the gap.", "check_against_measurements": "This method missed its check: for six elements, differences between mean shifts were 0.32 V off, where 0.25 was allowed and predicting no change gives 0.44. That supports a large change's direction, and not its size. The other quantities are unchecked. No measured shift was compared for In. No measured shift was compared for Tm.", "limits": "There is no silicon channel, gate metal or fixed charge, and the layer was put at the interface by hand. The potentials have no explicit long-range electrostatics. PET-MAD's energies favour large dipoles more than r²SCAN's do, so it probably exaggerates differences between layers. The slab's free faces can set its gap. The melt's height is fixed by an assumed volume for each oxide, which the added thickness mostly repeats.", "note": "This is one small glass. Its step scatters from glass to glass by 0.6 to 1.2 V, depending on the layer, so only the mean of many is a prediction. A state's shares are as our DFT code divides it among the atoms, and another division would give other shares.", "caution": "Some of these results are doubtful; see the notes after them.", "zero_of_the_shifts": "The blank only adds HfO₂ to HfO₂, which should shift nothing, yet its vacuum step lies 0.26 ± 0.05 V from that of the stack with no layer, for an unknown cause. So the zero of these shifts is unsure by about that much, and those from the blank were mostly more negative than the measured ones. This layer's mean shift is negative from the blank and positive from the stack with no layer, so the calculation doesn't show which way it moves a threshold.", "threshold_shift_of_all_cells_V": {"mean": -0.171, "standard_error": 0.075, "cells": 128, "mean_from_the_stack_with_no_layer": 0.094}, "r2SCAN": {"vacuum_step_hafnia_less_silica_eV": -2.856, "slab_gap_eV": 3.19, "highest_filled_state_shares": {"O": 0.94, "Si": 0.05, "Hf": 0.0, "Tm": 0.01, "In": 0.0}, "lowest_empty_state_shares": {"O": 0.4, "Si": 0.0, "Hf": 0.6, "Tm": 0.0, "In": 0.0}, "threshold_shift_V": 1.89, "largest_force_left_eV_per_angstrom": 0.11, "dopants": {"In": {"effective_coordination_number": 4.22, "oxygen_bond_angstrom": 2.089, "share_of_its_oxygens_on_Si": 0.56, "share_of_its_oxygens_on_Hf": 0.44}, "Tm": {"effective_coordination_number": 5.02, "oxygen_bond_angstrom": 2.202, "share_of_its_oxygens_on_Si": 0.62, "share_of_its_oxygens_on_Hf": 0.46}}, "Si_O_Si_bridges": 38, "oxygens_on_one_Si": 20, "O_O_bonds": 0}, "HSE06_on_that_structure": {"vacuum_step_hafnia_less_silica_eV": -3.034, "slab_gap_eV": 4.236}, "structure_from_the_learned_potentials": {"cell_angstrom": [10.5, 10.5, 29.0], "elements": "O Si Si Si O O O Si O O O O O O O Si O O Si Si O O Si O O Si O O Si O Si O Si O Si O O O Si O O O O O Si Si O O O Si O O O O Si O O Si O O O O O Si O Si O Si Si Si O O O O Hf O O O Hf Hf O Hf O Hf Hf O O Hf O O O O Hf O O O O Hf Hf O O O Hf O O Hf O O O O Hf O Hf Hf O O Hf Hf Hf O O O O O O O O O Hf O O Hf Hf Hf Hf O O O O Hf O O O O O O O O Tm O O O Tm O Tm Tm Tm O Tm O O In In O", "tags": "00010101100101010011101101110001011110000001000010010101011110101100010112121211111222221212111212222222112122211212121121221211112122121122211111111111111111111111", "positions_angstrom": [[7.743, 0.365, 5.528], [9.655, 6.299, 8.147], [7.18, 1.645, 6.403], [8.559, 6.903, 11.099], [1.966, 5.513, 5.73], [2.733, 3.896, 9.666], [10.245, 7.582, 7.362], [2.156, 9.228, 10.313], [3.343, 9.921, 11.126], [6.762, 8.245, 5.334], [7.498, 1.3, 7.981], [9.719, 1.865, 10.244], [8.402, 5.485, 7.496], [6.413, 9.836, 12.408], [0.429, 5.288, 8.068], [8.836, 1.983, 11.599], [3.124, 0.401, 6.754], [3.268, 7.054, 7.492], [1.364, 8.251, 14.817], [6.088, 3.336, 12.141], [6.967, 6.52, 11.065], [9.973, 4.476, 5.776], [5.403, 6.223, 11.077], [4.489, 7.14, 12.068], [5.882, 6.712, 7.321], [2.838, 7.098, 12.25], [8.627, 8.433, 11.602], [7.376, 10.125, 10.033], [1.796, 0.036, 7.624], [5.55, 1.588, 6.204], [4.544, 6.226, 8.079], [0.744, 10.069, 10.595], [3.195, 3.532, 8.171], [9.2, 6.751, 9.619], [1.182, 1.988, 16.708], [9.667, 2.73, 12.794], [1.923, 3.346, 13.669], [1.057, 1.199, 8.519], [6.973, 10.341, 8.53], [4.412, 6.795, 5.194], [4.245, 4.676, 7.697], [9.366, 8.758, 5.342], [4.045, 2.17, 8.28], [5.251, 4.606, 11.44], [7.913, 9.271, 5.923], [8.308, 4.665, 6.099], [7.144, 5.593, 5.295], [2.264, 9.379, 8.67], [6.096, 0.726, 20.165], [2.872, 6.86, 5.915], [5.365, 10.351, 8.172], [4.733, 6.458, 9.644], [7.734, 9.245, 7.571], [2.097, 7.669, 10.901], [6.051, 6.814, 5.709], [7.411, 2.763, 11.341], [7.751, 3.126, 6.073], [7.736, 9.781, 11.587], [1.586, 1.849, 11.335], [2.283, 8.396, 16.17], [0.463, 9.594, 14.559], [1.903, 3.441, 7.159], [9.363, 5.944, 12.096], [0.908, 4.65, 6.636], [4.876, 2.281, 12.269], [5.405, 7.785, 14.898], [0.64, 10.018, 6.653], [0.274, 8.526, 6.162], [4.538, 0.976, 7.322], [0.692, 1.156, 10.13], [1.712, 7.989, 5.524], [8.716, 0.47, 12.162], [2.284, 7.985, 13.5], [2.087, 5.843, 21.985], [9.984, 2.339, 19.732], [10.06, 2.348, 21.778], [4.513, 3.736, 15.133], [2.088, 9.344, 21.987], [4.654, 2.223, 19.681], [4.697, 5.549, 19.655], [8.55, 4.946, 15.338], [1.827, 4.561, 18.216], [8.106, 5.772, 17.922], [3.553, 9.342, 23.385], [6.218, 0.599, 22.283], [7.333, 2.35, 21.986], [4.805, 5.848, 21.801], [6.218, 7.597, 22.283], [8.741, 0.813, 19.289], [4.848, 0.596, 23.758], [10.488, 9.557, 17.897], [7.664, 4.099, 23.802], [9.744, 9.181, 19.724], [3.452, 3.713, 19.109], [0.13, 5.74, 17.979], [7.33, 9.349, 21.988], [4.297, 6.449, 15.093], [3.553, 2.342, 23.385], [8.81, 2.347, 23.366], [10.102, 7.598, 23.732], [7.662, 0.6, 23.8], [10.059, 5.847, 21.778], [3.552, 5.842, 23.383], [4.805, 9.348, 21.802], [0.716, 7.925, 20.101], [9.476, 6.352, 16.389], [2.405, 7.592, 23.801], [6.615, 9.432, 18.478], [2.405, 4.093, 23.801], [4.849, 7.594, 23.758], [0.974, 0.593, 22.266], [5.822, 3.968, 20.165], [9.45, 5.631, 19.628], [0.973, 4.092, 22.263], [0.706, 0.538, 20.146], [2.405, 0.592, 23.806], [6.963, 7.414, 18.034], [8.81, 5.846, 23.365], [2.848, 4.744, 14.729], [7.918, 0.562, 16.379], [10.104, 4.094, 23.734], [3.682, 8.667, 18.502], [10.101, 0.597, 23.733], [4.849, 4.096, 23.759], [5.742, 7.444, 20.0], [4.806, 2.349, 21.802], [3.583, 0.496, 19.727], [2.342, 5.614, 16.492], [3.601, 7.158, 17.063], [2.306, 0.888, 17.138], [2.088, 2.341, 21.987], [4.993, 9.456, 19.741], [0.973, 7.594, 22.263], [8.809, 9.347, 23.366], [7.138, 0.783, 18.099], [7.332, 5.848, 21.986], [8.508, 7.597, 19.617], [0.748, 4.224, 20.078], [7.663, 7.597, 23.8], [6.218, 4.098, 22.284], [10.058, 9.347, 21.778], [6.769, 3.982, 13.487], [8.465, 8.042, 16.653], [8.685, 3.828, 19.714], [6.673, 6.915, 14.431], [0.174, 1.511, 15.582], [4.769, 9.092, 14.325], [5.417, 5.892, 17.809], [4.492, 10.478, 12.738], [3.117, 0.946, 14.22], [5.404, 1.826, 17.755], [5.532, 8.018, 16.551], [6.254, 5.063, 15.309], [0.486, 2.7, 17.994], [1.984, 9.939, 18.642], [1.118, 1.378, 13.534], [3.95, 1.801, 15.919], [2.939, 6.182, 18.87], [2.991, 3.486, 11.626], [2.225, 3.213, 16.338], [2.642, 5.528, 12.696], [9.587, 9.989, 16.057], [8.857, 4.519, 13.359], [0.338, 7.001, 15.08]]}, "structure_after_r2SCAN": {"cell_angstrom": [10.5, 10.5, 29.0], "elements": "O Si Si Si O O O Si O O O O O O O Si O O Si Si O O Si O O Si O O Si O Si O Si O Si O O O Si O O O O O Si Si O O O Si O O O O Si O O Si O O O O O Si O Si O Si Si Si O O O O Hf O O O Hf Hf O Hf O Hf Hf O O Hf O O O O Hf O O O O Hf Hf O O O Hf O O Hf O O O O Hf O Hf Hf O O Hf Hf Hf O O O O O O O O O Hf O O Hf Hf Hf Hf O O O O Hf O O O O O O O O Tm O O O Tm O Tm Tm Tm O Tm O O In In O", "tags": "00010101100101010011101101110001011110000001000010010101011110101100010112121211111222221212111212222222112122211212121121221211112122121122211111111111111111111111", "positions_angstrom": [[7.743, 0.365, 5.528], [9.655, 6.299, 8.147], [7.18, 1.645, 6.403], [8.507, 6.899, 11.091], [1.966, 5.513, 5.73], [2.717, 3.922, 9.646], [10.245, 7.582, 7.362], [2.085, 9.22, 10.282], [3.276, 9.896, 11.092], [6.762, 8.245, 5.334], [7.498, 1.3, 7.981], [9.643, 1.852, 10.16], [8.402, 5.485, 7.496], [6.438, 9.895, 12.45], [0.429, 5.288, 8.068], [8.775, 1.998, 11.517], [3.124, 0.401, 6.754], [3.268, 7.054, 7.492], [1.016, 8.401, 14.6], [6.008, 3.338, 12.124], [6.897, 6.56, 11.122], [9.973, 4.476, 5.776], [5.338, 6.232, 11.075], [4.366, 7.098, 12.059], [5.882, 6.712, 7.321], [2.707, 7.112, 12.188], [8.607, 8.426, 11.617], [7.349, 10.112, 10.041], [1.796, 0.036, 7.624], [5.55, 1.588, 6.204], [4.544, 6.226, 8.079], [0.68, 10.069, 10.574], [3.195, 3.532, 8.171], [9.152, 6.75, 9.614], [0.815, 2.186, 16.538], [9.62, 2.767, 12.681], [1.874, 3.288, 13.636], [1.057, 1.199, 8.519], [6.973, 10.341, 8.53], [4.412, 6.795, 5.194], [4.245, 4.676, 7.697], [9.366, 8.758, 5.342], [4.045, 2.17, 8.28], [5.193, 4.609, 11.42], [7.913, 9.271, 5.923], [8.308, 4.665, 6.099], [7.144, 5.593, 5.295], [2.264, 9.379, 8.67], [5.65, 1.027, 19.946], [2.872, 6.86, 5.915], [5.365, 10.351, 8.172], [4.717, 6.488, 9.636], [7.734, 9.245, 7.571], [2.012, 7.654, 10.816], [6.051, 6.814, 5.709], [7.331, 2.767, 11.32], [7.751, 3.126, 6.073], [7.737, 9.787, 11.588], [1.507, 1.866, 11.267], [1.897, 8.592, 15.967], [0.169, 9.776, 14.318], [1.903, 3.441, 7.159], [9.276, 5.905, 12.082], [0.908, 4.65, 6.636], [4.798, 2.286, 12.24], [5.206, 7.767, 14.82], [0.64, 10.018, 6.653], [0.274, 8.526, 6.162], [4.538, 0.976, 7.322], [0.625, 1.15, 10.086], [1.712, 7.989, 5.524], [8.722, 0.495, 12.123], [2.018, 7.986, 13.388], [1.578, 6.134, 21.747], [9.562, 2.567, 19.491], [9.552, 2.639, 21.541], [4.307, 3.81, 15.101], [1.579, 9.635, 21.75], [4.182, 2.494, 19.446], [4.189, 5.817, 19.448], [8.397, 4.897, 15.286], [1.371, 4.818, 17.938], [7.595, 5.97, 17.604], [3.045, 9.633, 23.148], [5.709, 0.89, 22.046], [6.825, 2.642, 21.748], [4.297, 6.14, 21.563], [5.709, 7.888, 22.046], [8.302, 1.024, 19.163], [4.34, 0.887, 23.52], [10.044, 9.91, 17.691], [7.155, 4.39, 23.564], [9.236, 9.45, 19.46], [2.952, 3.994, 18.953], [-0.344, 5.994, 17.717], [6.822, 9.64, 21.751], [4.096, 6.49, 15.006], [3.045, 2.633, 23.148], [8.302, 2.639, 23.128], [9.594, 7.889, 23.495], [7.154, 0.892, 23.563], [9.55, 6.138, 21.54], [3.044, 6.134, 23.145], [4.297, 9.639, 21.564], [0.334, 8.358, 19.831], [9.011, 6.597, 16.113], [1.897, 7.883, 23.564], [6.238, 9.716, 18.279], [1.897, 4.384, 23.563], [4.34, 7.885, 23.521], [0.465, 0.884, 22.028], [5.34, 4.249, 19.949], [8.952, 5.793, 19.333], [0.465, 4.384, 22.026], [0.27, 0.85, 19.937], [1.896, 0.883, 23.568], [6.545, 7.676, 17.824], [8.302, 6.138, 23.128], [2.655, 4.818, 14.619], [7.575, 0.879, 16.217], [9.595, 4.385, 23.496], [3.3, 8.905, 18.286], [9.592, 0.888, 23.496], [4.34, 4.387, 23.522], [5.309, 7.735, 19.818], [4.298, 2.64, 21.565], [3.153, 0.753, 19.518], [1.952, 5.83, 16.24], [3.208, 7.384, 16.843], [1.902, 1.071, 16.989], [1.58, 2.632, 21.75], [4.583, 9.729, 19.506], [0.464, 7.885, 22.026], [8.301, 9.638, 23.128], [6.748, 1.071, 17.914], [6.824, 6.139, 21.749], [8.105, 7.778, 19.387], [0.214, 4.498, 19.835], [7.155, 7.888, 23.562], [5.709, 4.389, 22.046], [9.55, 9.638, 21.541], [6.635, 3.955, 13.506], [8.092, 8.35, 16.527], [8.18, 3.999, 19.362], [6.578, 6.895, 14.688], [-0.132, 1.687, 15.366], [4.61, 8.972, 14.047], [4.987, 6.144, 17.673], [4.448, 10.514, 12.648], [2.943, 0.855, 14.078], [5.004, 2.091, 17.563], [5.129, 8.28, 16.41], [6.113, 4.979, 15.424], [0.045, 2.934, 17.759], [1.531, 10.099, 18.537], [0.943, 1.329, 13.381], [3.576, 1.894, 15.746], [2.456, 6.447, 18.619], [2.917, 3.487, 11.598], [1.89, 3.411, 16.235], [2.482, 5.541, 12.624], [9.21, 10.226, 15.792], [8.719, 4.474, 13.323], [-0.095, 7.241, 14.884]]}, "notes_on_the_results": {"known_limit": "Where our DFT code holds a lanthanide's 4f shell in the core, it uses pslibrary's PAW files with an added f projector. That projector was set by agreement with VASP, so a repeat in VASP isn't wholly independent. "}, "run_times": ["melt and quench of 2 cells with the learned potential PET-MAD, 64 runs (164 atoms): 2,062 to 6,628 s each on 4 vCPUs (AMD EPYC, Intel Xeon).", "r²SCAN relaxation in our DFT code, 128 runs (164 atoms): 166 to 1,168 s each on 16 vCPUs (AMD EPYC, Intel Xeon).", "HSE06 single point in our DFT code, 4 runs (164 atoms): 522 to 1,091 s each on 16 vCPUs (AMD EPYC, Intel Xeon)."]}